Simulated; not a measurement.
{"formula": "Ba3NiRu2O9", "space_group": "P6_3/mmc", "property": "Mössbauer parameters", "of": {"nucleus": "99Ru"}, "method": {"name": "r²SCAN", "program": "dft", "known_error": "In our tests its isomer shifts missed 11 measured ones by 0.06 mm/s on average, of a range of 1.9."}, "notes": ["Those differ slightly, which adds to the error of any difference between the runs, and can by itself fail a check.", "The parameters are for atoms at rest. Velocities are for the γ ray of 89.4 keV. They are calculated without the U, on the structure and in the magnetic order that r²SCAN+U gave. The coupling is eQVzz, for the excited level's tabulated quadrupole moment Q of +231 mb (Stone, IAEA, INDC(NDS)-0833, 2021).", "The hyperfine field rests on the calculated magnetic order, leaves out its orbital and dipolar parts, which can be as large, and isn't given as a value. In our tests on two oxides, with parallel spins, it was 0.9 and 2.9 times the measured one.", "The isomer shift is against Ru metal, from the density at the nucleus by a straight line that is fitted to the measured shifts of 11 sites. Four of those are complex ions, which we calculated in salts of our own choice. We haven't compared this nucleus's calculated couplings with measured ones.", "The gradients are those of the magnetic state, whose order, uneven filling of the orbitals or slight distortion can give a site a gradient or an asymmetry that the structure's symmetry forbids.", "The gradient at Ru depends on how its open d shell is filled, which spin–orbit coupling, left out here, can change. In our tests on four salts of Fe with nearly degenerate d orbitals, the splittings were mostly 1.6 to 3 times too large.", "The remaining notes are on the crystal's structure and ground state.", "A non-collinear magnetic order, of which none was calculated, may be lower.", "r²SCAN+U can choose the wrong magnetic order, or give one to a crystal that really has none."], "caution": "The crystal's structure or ground state is in some doubt; see the notes after the results.", "structure": {"cell": {"a": 5.757, "c": 14.155}, "sites": [["Ba", "2b", 0, 0, 0.25], ["Ba", "4f", "1/3", "2/3", 0.0889], ["Ni", "2a", 0, 0, 0], ["Ru", "4f", "1/3", "2/3", 0.6538], ["O", "6h", 0.5163, 0.0326, 0.25], ["O", "12k", 0.1708, 0.3416, 0.5832]], "relaxed_in": "r²SCAN+U (U = 2.4 eV on Ni)", "starting_structure": "a calculated one from the Materials Project"}, "values": {"sites": {"Ru": {"isomer_shift_mm_per_s": 0.0, "quadrupole_coupling_mm_per_s": -0.08, "Vzz_1e21_V_per_m2": -0.97, "asymmetry": 0.18, "Vzz_axis": "at 48° to its shortest bond (to O)", "contact_hyperfine_field_T": null}}}, "ground_state": {"method": "r²SCAN+U", "program": "dft", "energy_above_hull_meV_per_atom": 0, "magnetic_order": "antiferromagnetic"}, "notes_on_the_results": {"notes": ["At Ru the calculation gives a contact hyperfine field of size 44.9 T.", "By Löwdin's projections, Ru's d orbitals hold 6.06 electrons, and dxy + dx²−y² − (dxz + dyz)/2 − dz² is 0.00, with z along the axis of Vzz. These counts move charge from anions to cations, so they compare only between sites with like neighbours, and to about 0.03 electron. A positive imbalance makes Vzz more positive, but uneven p orbitals, which aren't counted, often outweigh it.", "The remaining notes are on the crystal's structure and ground state.", "In its magnetic order, a distortion shifts atoms by up to 0.05 Å, which is averaged out in the structure that is given.", "The crystal has moments on Ru, which has no U, and in our tests on such compounds the gap in r²SCAN+U was typically a third of HSE06's.", "The ground state leaves out spin–orbit coupling, which is strong on Ru, and can change or remove the moments, and with them the order and any gap."]}, "run_times": {"this_property": ["r²SCAN single point, 2 runs (60 atoms, spin-polarised): 21 s (12 k-points) and 46 s (48 k-points) on 16 vCPUs (AMD EPYC).", "r²SCAN single point with electric field gradients (60 atoms, 48 k-points, spin-polarised): 2.4 min on 16 vCPUs (AMD EPYC).", "r²SCAN single point (60 atoms, 48 k-points, spin-polarised): 2.2 min on 16 vCPUs (AMD EPYC).", "Together these used 91 vCPU-minutes."]}}